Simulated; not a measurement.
{"formula": "Sc3CrS6", "space_group": "R-3", "property": "electric field gradients and quadrupole couplings", "method": {"name": "r²SCAN", "program": "dft", "known_error": "In our tests on 74 crystals, none a known magnet or with a U, 83 quadrupole couplings lay typically 10% from the measured ones, but small ones can be far off, and in four salts with nearly degenerate d orbitals Fe's Mössbauer splittings were mostly 1.6 to 3 times too large."}, "notes": ["The gradients are for atoms at rest. Vzz is the tensor's principal value of largest size. A coupling is the size of eQVzz/h, for the isotope's tabulated quadrupole moment Q (Stone, IAEA, INDC(NDS)-0833, 2021). A site's number counts its element's sites in the structure's order.", "The gradients are those of the magnetic state, whose order, uneven filling of the orbitals or slight distortion can give a site a gradient or an asymmetry that the structure's symmetry forbids. Where it makes a site's atoms differ, the largest is given. An NQR line leaves out the hyperfine field of that order, which would split it.", "The remaining notes are on the crystal's structure and ground state.", "r²SCAN can choose the wrong magnetic order, or give one to a crystal that really has none."], "caution": "The crystal's structure or ground state is in some doubt; see the notes after the results.", "values": {"sites": {"Sc1": {"Vzz_1e21_V_per_m2": -0.109, "asymmetry": 0.0, "Vzz_axis": "along c", "isotope": "45Sc", "quadrupole_coupling_size_MHz": 0.579, "highest_NQR_line_MHz": 0.124}, "Sc2": {"Vzz_1e21_V_per_m2": 0.47, "asymmetry": 0.0, "Vzz_axis": "along c", "isotope": "45Sc", "quadrupole_coupling_size_MHz": 2.52, "highest_NQR_line_MHz": 0.54}, "Cr": {"Vzz_1e21_V_per_m2": -0.69, "asymmetry": 0.0, "isotope": "53Cr", "quadrupole_coupling_size_MHz": 2.49, "highest_NQR_line_MHz": 1.24}, "S": {"Vzz_1e21_V_per_m2": 5.17, "asymmetry": 0.4, "isotope": "33S", "quadrupole_coupling_size_MHz": 8.67, "highest_NQR_line_MHz": 4.45}}}, "structure": {"cell": {"a": 6.378, "c": 17.191}, "sites": [["Sc", "3a", 0, 0, 0], ["Sc", "6c", 0, 0, 0.3163], ["Cr", "3b", 0, 0, 0.5], ["S", "18f", 0.0149, 0.3151, 0.5835]], "relaxed_in": "r²SCAN", "starting_structure": "a calculated one from the Alexandria database"}, "ground_state": {"method": "r²SCAN", "program": "dft", "energy_above_hull_meV_per_atom": 54, "magnetic_order": "ferromagnetic"}, "notes_on_the_results": {"notes": ["The remaining notes are on the crystal's structure and ground state.", "Without a U, the gap in r²SCAN of a compound with moments on an open d shell can be several times too narrow."]}, "run_times": {"this_property": ["r²SCAN single point with electric field gradients (10 atoms, 256 k-points, spin-polarised): 17 s on 16 vCPUs (AMD EPYC)."]}}